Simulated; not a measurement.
{"formula": "SmRuGe", "space_group": "P4/nmm", "property": "Mössbauer parameters", "of": {"nucleus": "99Ru"}, "method": {"name": "r²SCAN", "program": "our DFT code", "known_error": "In our tests its isomer shifts missed 11 measured ones by 0.06 mm/s on average, of a range of 1.9."}, "notes": ["The parameters are for atoms at rest. Velocities are for the γ ray of 89.4 keV. The coupling is eQVzz, for the excited level's tabulated quadrupole moment Q of +231 mb (Stone, IAEA, INDC(NDS)-0833, 2021).", "The isomer shift is against Ru metal, from the density at the nucleus by a straight line that is fitted to the measured shifts of 11 sites. Four of those are complex ions, which we calculated in salts of our own choice. We haven't compared this nucleus's calculated couplings with measured ones. Any hyperfine field from the 4f moments of Sm is left out.", "The remaining notes are on the crystal's structure and ground state.", "A real form can lie above another if it is made at high pressure or temperature. DFT can also misrank two forms, as r²SCAN puts rutile above anatase, and hcp Co above bcc.", "Sm is calculated as trivalent, with its 4f electrons held in the core, so their moment and levels are left out. Its PAW file is pslibrary's, regenerated with an added f projector that was set by agreement with VASP."], "caution": "The crystal's structure or ground state is in some doubt; see the notes after the results.", "structure": {"origin_choice": 2, "cell": {"a": 4.298, "c": 6.689}, "sites": [["Sm", "2c", 0.25, 0.25, 0.3099], ["Ru", "2a", 0.75, 0.25, 0], ["Ge", "2c", 0.25, 0.25, 0.8031]], "relaxed_in": "r²SCAN", "starting_structure": "a calculated one from the Materials Project"}, "values": {"sites": {"Ru": {"isomer_shift_mm_per_s": -0.39, "quadrupole_coupling_mm_per_s": 0.33, "Vzz_1e21_V_per_m2": 4.23, "asymmetry": 0, "Vzz_axis": "along c"}}}, "ground_state": {"method": "r²SCAN", "program": "our DFT code", "energy_above_hull_meV_per_atom": 33, "magnetic_order_without_4f_moments": "none"}, "notes_on_the_results": {"notes": ["By Löwdin's projections, Ru's d orbitals hold 7.46 electrons, and dxy + dx²−y² − (dxz + dyz)/2 − dz² is −0.18, with z along the axis of Vzz. These counts move charge from anions to cations, so they compare only between sites with like neighbours, and to about 0.03 electron. A positive imbalance makes Vzz more positive, but uneven p orbitals, which aren't counted, often outweigh it.", "The remaining notes are on the crystal's structure and ground state.", "The crystal lies 33 meV per atom above another structure of this formula, one from Alexandria in space group I4/mmm."]}, "run_times": {"this_property": ["Our DFT code, r²SCAN single point with electric field gradients (6 atoms, 3,136 k-points): 13 s on 16 vCPUs (AMD EPYC).", "Our DFT code, r²SCAN single point with electric field gradients (6 atoms, 1,452 k-points): 20 s on 4 vCPUs (AMD EPYC).", "Our DFT code, r²SCAN single point (6 atoms, 720 k-points): 12 s on 4 vCPUs (AMD EPYC).", "Together these used 5.6 vCPU-minutes."]}}